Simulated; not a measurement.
{"formula": "ErNiGa4", "space_group": "Cmcm", "property": "optical response and colour of a metal", "method": {"name": "r²SCAN", "program": "our DFT code", "known_error": "In our tests on 21 metals, its reflectance near 633 nm missed the measured one by 4 percentage points in the median, but by 19 to 28 in copper, TiN and AuAl₂, and in an earlier test by 38 in VN."}, "notes": ["The spectrum is that of independent particles, without local fields or spin–orbit coupling. The free electrons' damping isn't calculated, but taken as 0.1 eV. The transitions between bands are smeared by 0.1 eV, and their lifetimes, which would smooth peaks and dips, are left out.", "A reflectance is a flat surface's at normal incidence, and the colour is that of its mirror reflection in daylight. They and ε are means over polarisations. The film is free-standing and has that mean ε, and the sunlight is AM1.5G. The sphere is far smaller than the wavelength, and a value for a range is a mean over photon energy.", "The 4f electrons of Er are held in the core, so every transition from or to them is missing.", "The lowest plasmon is taken as the first energy at which ε₁ rises through zero with an ε₂ under 2, or under 5 if that zero is sharp. The strongest peak of energy loss can lie far higher. Over 8 eV ε₁ often grazes zero, so the plasmon can be many eV wide, and another zero could have counted. Its energy hasn't been tested against measurement.", "The remaining notes are on the crystal's structure and ground state.", "Er is calculated as trivalent, with its 4f electrons held in the core, so their moment and levels are left out. Its PAW file is pslibrary's, regenerated with an added f projector that was set by agreement with VASP."], "values": {"unscreened_plasma_energy_of_free_electrons_eV": 4.88, "least_unscreened_plasma_energy_over_polarisations_eV": 3.68, "polarisation_of_plasmon_and_onset": "along a", "lowest_plasmon_eV": 14.73, "interband_onset_eV": null, "reflectance_percent": {"450 nm": 60, "550 nm": 60, "633 nm": 61, "650 nm": 62}, "permittivity_at_633_nm": {"ε1": -3.2, "ε2": 28}, "interband_ε2": {"0.5 eV": 68, "0.75 eV": 55, "1 eV": 37, "1.25 eV": 34, "1.5 eV": 33, "2 eV": 28, "3 eV": 19, "5 eV": 7.9}, "plasmonic_quality_−ε1/ε2_at_633_nm": 0.11, "colour_CIELAB": {"L*": 82, "a*": 1, "b*": 0, "C*": 1}, "sunlight_absorbed_by_an_opaque_piece_percent": 36, "daylight_through_a_10_nm_film_percent": 16, "width_of_hyperbolic_range_eV": 0.0, "absorption_of_a_small_sphere_in_water_um2_per_um3": {"400 to 700 nm": 12, "700 to 1350 nm": 4.0}, "mean_interband_ε2_from_800_to_2500_nm": 43}, "structure": {"cell": {"a": 4.036, "b": 15.022, "c": 6.534}, "sites": [["Er", "4c", 0, 0.3795, 0.25], ["Ni", "4c", 0, 0.7246, 0.25], ["Ga", "4a", 0, 0, 0], ["Ga", "4c", 0, 0.5701, 0.25], ["Ga", "8f", 0, 0.1852, 0.0518]], "relaxed_in": "r²SCAN", "starting_structure": "a calculated one from the Materials Project"}, "ground_state": {"method": "r²SCAN", "program": "our DFT code", "energy_above_hull_meV_per_atom": 7, "magnetic_order_without_4f_moments": "none"}, "notes_on_the_results": {"notes": ["The free electrons' plasma energy is 4.88 eV (5.7 along a, 3.7 along b and 5.0 along c). The plasmon is given for light polarised along a, where the crystal conducts best. With the transitions between bands, the lowest plasmon lies at 14.73 eV, where that polarisation's ε₁ rises through zero and ε₂, with the free electrons' part, is 0.31.", "For light polarised along a, the ε₂ of the transitions between bands is already over 1 at 0.3 eV, the lowest energy that is looked at, so no onset is given. A clear window, in which it stays under 1 just above the plasmon, is looked for only where the plasmon lies under 5 eV.", "At 633 nm, by axis, ε is −4.8 + 21i along a, 0.78 + 37i along b and −5.4 + 27i along c. Depending on the polarisation, it reflects 59% along a, 63% along b and 62% along c, a contrast of 4 points.", "The absorption of a small sphere of it in water has no strong, clear peak between 0.5 and 5 eV, but rises to 65 μm² per μm³ by 5 eV. The sphere's plasmon needs ε₁ near −3.5 and a small ε₂.", "From 0.54 eV to 2.01 eV, ε₁ is negative for one polarisation and positive for another. But to count as hyperbolic it has to be larger in size than ε₂ in both, and no such range is 0.05 eV wide. Within that stretch it comes nearest at 1.20 eV, where ε is −15 + 29i along a, 10 + 41i along b and −7.3 + 36i along c."]}, "run_times": {"this_property": ["Our DFT code, r²SCAN single point with independent-particle optics (12 atoms, 360 k-points, 80 empty bands): 43 min on 4 vCPUs (AMD EPYC)."]}}